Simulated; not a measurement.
{"formula": "Bi6SeO12", "space_group": "R-3", "property": "surface energy and band edges", "of": {"face": "(1 0 -1 1)", "termination": "half a plane of Se, with O at 0.09 Å beneath it as cut"}, "method": {"name": "r²SCAN on a slab", "program": "dft"}, "notes": ["The cut leaves half of one plane on each side, and a face that ends in a whole plane can have very different values.", "The cut breaks 9.0 Bi–O (2.24 to 2.67 Å) and 6.7 Se–O (1.83 Å) bonds per nm², besides 4.5 Bi–O (2.91 Å) contacts, for the two new faces together.", "The slab is bare and stoichiometric. A learned potential (PET-OMat) chose its cut and starting positions, from which r²SCAN relaxed it, with its middle held.", "The values leave out spin–orbit coupling.", "The remaining notes are on the crystal's structure and ground state.", "With spin–orbit coupling a gap in r²SCAN is usually too narrow, so it needn't be nearer the real one than the gap without."], "caution": "Some of these results are doubtful; see the notes after them.", "values": {"surface_energy_J_per_m2": null, "ionisation_energy_eV": null, "electron_affinity_eV": null}, "structure": {"cell": {"a": 10.412, "c": 9.186}, "sites": [["Bi", "18f", 0.0471, 0.2372, 0.6597], ["Se", "3a", 0, 0, 0], ["O", "18f", 0.0363, 0.161, 0.8894], ["O", "18f", 0.0399, 0.203, 0.3922]], "relaxed_in": "r²SCAN", "starting_structure": "a calculated one from the Alexandria database", "slab": {"atoms": 76, "thickness_A": 12.9, "surface_cell": {"a": 6.75, "b": 13.49, "gamma": 79.0}}}, "ground_state": {"method": "r²SCAN", "program": "dft", "energy_above_hull_meV_per_atom": 103, "magnetic_order": "none"}, "notes_on_the_results": {"notes": ["More than 3.5 Å below the face, neighbouring atoms move 0.5 Å against each other as the slab relaxes, so it may no longer be a piece of this crystal. So its figures are unreliable, and none is given as a value.", "The remaining notes are on the crystal's structure and ground state.", "Without spin–orbit coupling, a wide gap in r²SCAN of an oxide of Bi is typically within about 10% of the measured edge of absorption."], "on_the_method": {"known_error": "None applies, since it gives no value."}}, "run_times": {"this_property": ["The learned potential PET-OMat, first guess at the structure, which DFT may not use (19 atoms): 12 s on 4 vCPUs (Intel Xeon).", "The learned potential PET-OMat, screening and relaxations of candidate slabs, 3 runs (at most 128 atoms): from 3.8 min (1 face) to 11 min (14 faces) on 16 vCPUs (AMD EPYC), summing to 19 min.", "r²SCAN relaxation in a fixed cell (57 atoms, 6 k-points, cell with vacuum, 10 steps): 2.9 min on 16 vCPUs (Intel Xeon).", "r²SCAN relaxation in a fixed cell (114 atoms, 3 k-points, cell with vacuum, 10 steps): 6 s on one H100 GPU.", "r²SCAN single point, 4 runs: from 11 s (19 atoms, 45 k-points) to 69 s (57 atoms, 9 k-points, cell with vacuum) on 4 vCPUs, summing to 2.6 min.", "r²SCAN single point (114 atoms, 3 k-points, cell with vacuum): 60 s on 16 vCPUs (AMD EPYC).", "r²SCAN relaxation in a fixed cell, 6 runs (cell with vacuum): from 33 s (76 atoms, 6 k-points, 5 steps) to 3.9 min (171 atoms, 3 k-points, 14 steps) on 16 vCPUs (AMD EPYC), summing to 11 min.", "r²SCAN single point, 16 runs: from 12 s (57 atoms, 4 k-points, cell with vacuum) to 10 min (114 atoms, 45 k-points, cell with vacuum) on 16 vCPUs (AMD EPYC), summing to 40 min.", "r²SCAN single point (19 atoms, 36 k-points): 16 s on 4 vCPUs (AMD EPYC).", "r²SCAN single point with band energies, 2 runs (cell with vacuum): 58 s (76 atoms, 9 k-points, bands at 20 k-points) and 2.9 min (171 atoms, 3 k-points, bands at 11 k-points) on 16 vCPUs (AMD EPYC).", "r²SCAN single point with band energies, 2 runs (19 atoms, bands at 1 k-point): 8 s (3×3×3 k-mesh) and 11 s (54 k-points) on 4 vCPUs (AMD EPYC).", "HSE06 single point with band energies (19 atoms, 54 k-points, bands at 2 k-points): 29 s on 16 vCPUs (AMD EPYC).", "HSE06 single point, 3 runs (cell with vacuum): from 74 s (57 atoms, 4 k-points) to 3.0 min (114 atoms, 2 k-points) on 16 vCPUs (AMD EPYC), summing to 5.8 min.", "Together these used 23 vCPU-hours and 6 s of an H100.", "These runs were for 6 cuts of its faces together."]}}